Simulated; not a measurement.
{"property": "capture of carriers at a defect's level", "host": "silicon", "formula": "Si", "space_group": "Fd-3m", "defect": "Sb on a site of Si next to an interstitial H", "symbol": "Sb_Si–H_i", "level": "(+2/+1)", "series": ["Capture at the levels of Sb_Si–H_i in silicon", "Capture at the (+2/+1) level of Sb_Si in silicon, alone and with a neighbouring defect", "Capture at the (+2/+1) level of H_i in silicon, alone and with a neighbouring defect"], "method": "Every value is calculated by DFT, and not measured, in our plane-wave PAW DFT code. Each is under its method's name: the screened hybrid HSE06; DD-r²SCAN, which is r²SCAN with a share of 1/ε∞ = 0.089 of unscreened exact exchange; the middle-range hybrid HISS; or plain r²SCAN, whose gap is too narrow. The cell has 216 sites, on r²SCAN's lattice, with a shifted 2×2×2 k-mesh and smooth cutoffs centred on 480 eV (HSE06 and HISS) and 510 eV (DD-r²SCAN and r²SCAN). Each charge's start came from a search of many sites, shapes and spins in r²SCAN and HSE06, on an earlier build. HSE06 relaxed those starts. To find two states that a downhill path joins, one charge's structure is then given the other charge and relaxed. Each method relaxed both states at those spins, and followed each along the line through the minima, with closed shells kept unpolarised. Lower electronic states were searched for at both minima's structures, and not at the other points. The points take a looser SCF tolerance than the default, which moved a test's energy by under 0.2 meV. Where the carrier leaves its orbital on the defect, the difference of the two curves is extended as a straight line. Levels have Kumagai and Oba's correction (Phys. Rev. B 89, 195205), and count from that method's own band edges. Cross-sections follow Alkauskas, Yan and Van de Walle (Phys. Rev. B 90, 075202), on each method's anharmonic curves. All take HSE06's electron–phonon coupling with the bands within 26 meV of the edge, uncorrected for the cell's charge, and a point charge's Sommerfeld factor at HSE06's harmonic mean mass. That analysis is by our own code. There is no spin–orbit coupling, dispersion term, vibrational entropy or narrowing of the gap by vibrations.", "lab_check": {"result": "This kind missed most of the marks that were set before it was compared with measurements. Only its levels passed. The figures are HSE06's, mostly for Si, Ge and GaN, and no gate oxide or silicon nitride was checked.", "levels": "Passed in HSE06 and DD-r²SCAN, and missed in the other two. 55 of 57 were found, and missed by 0.13 eV on average (10% of the gap), and by up to 0.67. DD-r²SCAN's missed by 0.13, HISS's by 0.18 and r²SCAN's by 0.28. Differences within a host missed by 0.14 eV, which is 90% of their mean size, though those over 0.2 eV had the right sign in 93% of pairs. The only three in oxides (Ga₂O₃ and ZnO) were all about 0.4 eV too shallow (34 to 71% of their depth). HSE06's gaps of GaN and AlN are 8% too narrow, and the other hybrids' 5 to 16% too wide. Oxides' gaps may be further off.", "relaxation_energies": "Missed. 20 were too large by 0.17 eV on average (53% of the measured mean), as an offset and not a factor, and the other hybrids' were larger still. In GaN about 0.07 eV of that comes from how the measured ones are defined. Changes within a host were good to 28%, and those over 0.1 eV had the right sign in 96% of pairs. Ten phonon energies were 37% too low, largely as they leave out the ions beyond the cell.", "light": "Missed. All 16 energies were too low, by 0.45 eV on average (17%; DD-r²SCAN's missed by 12% and HISS's by 11%) and by up to 1.3 in ZnO, though changes over 0.2 eV within a host all had the right sign. Ten widths in GaN were within 11% on average, but their order was unreliable.", "cross_sections": "Missed badly. 30 of 44 got a value. The 16 that release under three times their relaxation energy were off by a median factor of 10, and by up to 10⁵. The other 14 were off by a median factor of about 6,000, and by up to 10¹⁰ or more, nearly all too low, as were all 7 at attractive centres.", "barriers": "Missed. The cross-sections' own had a value for only 11, which missed by 0.02 eV on average, or as much as their size. Of the 16 classical barriers on the curves, 8 were under 0.1 eV, and the rest were 0.12 to 2.3 eV. So a high barrier or a small cross-section here doesn't show that the real capture is slow."}, "known_error": "A random sample, of 69 levels of 25 defects, was repeated in HSE06 in a cell about twice as large, at one k-point. In gaps over 2 eV the levels moved by 0.3% of the gap on average, the relaxation energies by 1.5% of their mean and the barriers by 5% of theirs. In narrower gaps those were 1.3%, 7% and 27%, the last mostly in a few cases. Cross-sections typically moved under twofold, but at worst by over 10⁵ (in Ge). By the later, fuller set of those repeats, about one in nine distances between the minima, and one in seven Huang–Rhys factors, moved by 10% or more. Searching 26 crossings in all coordinates changed their barriers by about 20% of their mean, and lowered 5 by over 0.1 eV. In a small cell, VASP's HSE06 repeated 172 sums of the two relaxation energies to 0.3% of their mean in the wider gaps, and to 0.5% in the narrower. In one more it ended in another electronic state, and was 55% higher. A barrier that rests on an extended curve is rough. Searching 61 defects again, with three times the random moves, found a lower state at 7 of their 183 stable charges (4%).", "definitions": "Q is the mass-weighted distance along the straight line from the higher charge's minimum (x = 0) to the lower's (x = 1). A charge's relaxation energy is its energy at the other's structure above its own minimum. Its phonon energy is from the cell's curvature along Q about that minimum, and its Huang–Rhys factor counts the phonons in its relaxation. A barrier on the curves is the least classical energy at which the two states meet, with the carrier at its band's edge. Tunnelling or a crossing off the line can make a real activation energy far lower, and a repulsive centre's field adds to it. Marcus's is (released − λ)²/4λ, for the mean relaxation energy λ, where the two are within twofold. A capture is inverted if it releases more than the final charge's relaxation energy. Light's energies are vertical ones, between the level and that band's edge. They're given where they lie in the gap and both charges keep the carrier on the defect, and don't show that it glows. A width is at half height, for a Gaussian. It takes one vibration along the line for all those in the cell, and so is narrower than they would give wherever soft and stiff ones both take part. A cross-section is for direct capture by many phonons alone, into one final structure, and is the coefficient over √(3kT/m), with the density-of-states mass. It leaves out capture through excited or hydrogen-like states, other vibrations, Auger capture and light, so a real one can be far larger. The carrier is taken to be in its band, though many oxides trap holes by themselves. A host's atom between the sites, with an empty site beside it, has sometimes just swung aside by about 1 Å, with its bonds whole. A small v is a vacancy.", "notes_with_values_in_HSE06_unless_they_name_another_method": ["Some of these results are doubtful; see the notes after them."], "band_gap_eV": {"HSE06": 1.14, "DD-r²SCAN": 1.15, "HISS": 1.42, "r²SCAN": 0.77}, "level_above_valence_band_eV": {"HSE06": 0.65, "DD-r²SCAN": 0.57, "HISS": 0.89, "r²SCAN": 0.34}, "distance_between_the_minima_u½Å": {"HSE06": 0.87, "DD-r²SCAN": 0.82, "HISS": 0.94, "r²SCAN": 0.71}, "longest_move_of_an_atom_Å": {"HSE06": 0.17, "DD-r²SCAN": 0.14, "HISS": 0.16, "r²SCAN": 0.12}, "states": [{"charge": 2, "net_spin_μB": 0, "structure_in_HSE06": "One H lies between the sites, with 2 Si at 1.57 to 1.60 Å. One Sb lies on a 4-fold site of Si, with 4 Si at 2.54 to 2.56 Å and 1 H at 2.99 Å. Those two atoms are 2.99 Å apart. Of the host's other atoms, these have drawn apart: Si–Si from 2.36 to 3.14 Å.", "relaxation_energy_eV": {"HSE06": 0.06, "DD-r²SCAN": 0.06, "HISS": 0.08, "r²SCAN": 0.05}, "phonon_energy_meV": {"HSE06": 25, "DD-r²SCAN": 27, "HISS": 28, "r²SCAN": 27}, "Huang_Rhys_factor": {"HSE06": 2.5, "DD-r²SCAN": 2.3, "HISS": 2.9, "r²SCAN": 1.7}}, {"charge": 1, "net_spin_μB": 1, "structure_in_HSE06": "One H lies between the sites, with 2 Si at 1.59 to 1.67 Å. One Sb lies on a 4-fold site of Si, with 4 Si at 2.52 to 2.56 Å and 1 H at 3.11 Å. Those two atoms are 3.11 Å apart. Of the host's other atoms, these have drawn apart: Si–Si from 2.36 to 3.26 Å.", "relaxation_energy_eV": {"HSE06": 0.07, "DD-r²SCAN": 0.06, "HISS": 0.08, "r²SCAN": 0.05}, "phonon_energy_meV": {"HSE06": 28, "DD-r²SCAN": 29, "HISS": 28, "r²SCAN": 29}, "Huang_Rhys_factor": {"HSE06": 2.3, "DD-r²SCAN": 2.2, "HISS": 2.8, "r²SCAN": 1.7}}], "electron_capture": {"reaction": "Sb_Si–H_i(+2) + e⁻ → Sb_Si–H_i(+1)", "centre": "attractive", "energy_released_eV": {"HSE06": 0.49, "DD-r²SCAN": 0.57, "HISS": 0.54, "r²SCAN": 0.43}, "barrier_rests_on_an_extended_curve_in": "HSE06, DD-r²SCAN, HISS and r²SCAN", "barrier_on_the_curves_eV": {"HSE06": 0.56, "DD-r²SCAN": 0.79, "HISS": 0.63, "r²SCAN": 0.63}, "Marcus's_barrier_eV": {"HSE06": 0.71, "DD-r²SCAN": 1.06, "HISS": 0.64, "r²SCAN": 0.8}, "emitted_light_eV": {"HSE06": 0.42, "DD-r²SCAN": 0.51, "HISS": 0.46, "r²SCAN": 0.39}, "its_width_at_0_K_eV": {"HSE06": 0.1, "DD-r²SCAN": 0.1, "HISS": 0.11, "r²SCAN": 0.08}, "absorbed_light_that_frees_the_carrier_eV": {"HSE06": 0.55, "DD-r²SCAN": 0.63, "HISS": 0.62, "r²SCAN": 0.48}, "doubts_on_the_cross_section": "In HSE06 the capture releases over three times its relaxation energy, where one vibration gives far too little, and other routes usually take over. An attractive centre often captures much faster through its hydrogen-like states.", "direct_multiphonon_cross_section_at_300_K_cm²": {"HSE06": 2.6e-18, "DD-r²SCAN": 1.5e-20, "HISS": 9.4e-19, "r²SCAN": 1.1e-18}, "its_range_among_the_hybrids_in_decades": 2.2, "in_HSE06": {"coupling_eV_per_u½Å": 0.051, "coupling_taken_at": "Sb_Si–H_i(+1)", "Sommerfeld_factor_at_300_K": 15.0, "coefficient_at_300_K_cm³_per_s": 5.3e-11, "cross_section_cm²": {"150 K": 5.3e-20, "450 K": 3.6e-17}, "its_activation_energy_near_300_K_eV": 0.17}}, "hole_capture": {"reaction": "Sb_Si–H_i(+1) + h⁺ → Sb_Si–H_i(+2)", "centre": "repulsive", "energy_released_eV": {"HSE06": 0.65, "DD-r²SCAN": 0.57, "HISS": 0.89, "r²SCAN": 0.34}, "barrier_rests_on_an_extended_curve_in": "HISS", "barrier_on_the_curves_eV": {"HSE06": 2.1, "DD-r²SCAN": 1.54, "HISS": 2.24, "r²SCAN": 0.58}, "Marcus's_barrier_eV": {"HSE06": 1.37, "DD-r²SCAN": 1.07, "HISS": 2.02, "r²SCAN": 0.45}, "emitted_light_eV": {"HSE06": 0.59, "DD-r²SCAN": 0.51, "HISS": 0.81, "r²SCAN": 0.29}, "its_width_at_0_K_eV": {"HSE06": 0.09, "DD-r²SCAN": 0.09, "HISS": 0.11, "r²SCAN": 0.08}, "absorbed_light_that_frees_the_carrier_eV": {"HSE06": 0.72, "DD-r²SCAN": 0.64, "HISS": 0.97, "r²SCAN": 0.39}, "doubts_on_the_cross_section": "In HSE06 the capture releases over three times its relaxation energy, where one vibration gives far too little, and other routes usually take over.", "direct_multiphonon_cross_section_at_300_K_cm²": {"HSE06": "under 1e-24", "DD-r²SCAN": "under 1e-24", "HISS": "under 1e-24", "r²SCAN": 1e-21}, "in_HSE06": {"coupling_eV_per_u½Å": 0.0031, "coupling_taken_at": "Sb_Si–H_i(+2)", "Sommerfeld_factor_at_300_K": 0.042}}, "agreement_between_methods": {"the_level_lies": {"in the gap's upper half": "HSE06, DD-r²SCAN and HISS", "in the gap's lower half": "r²SCAN"}, "the_lower_barrier_on_the_curves_is": {"the electron's": "HSE06, DD-r²SCAN and HISS", "neither, within 0.05 eV or both too high": "r²SCAN"}, "the_electron's_capture_is": {"inverted": "HSE06, DD-r²SCAN, HISS and r²SCAN"}, "the_hole's_capture_is": {"inverted": "HSE06, DD-r²SCAN, HISS and r²SCAN"}, "range_of_λ_among_the_hybrids_as_percent_of_its_mean": 28}, "atoms_in_HSE06": {"orbital_that_takes_the_carrier": "By Löwdin's projections at x = 0.5 and one k-point, which can make like atoms differ, it has 30% on Si2 (mostly p) and 23% on Si1 (mostly p), and 9% on the half of the atoms that is furthest from the defect.", "bonds_and_near_distances_that_change_most_Å_from_+2_to_+1": ["Si2–H1 1.603 → 1.668", "Si6–Si2 2.339 → 2.313", "Si7–Si2 2.338 → 2.313", "Si11–Si10 2.357 → 2.336", "Si13–Si8 2.356 → 2.335", "Si12–Si9 2.357 → 2.336"], "columns": "atom | place at x = 0, in Å from the defect's middle | move to x = 1, in Å | moments at x = 0 and 1, in μB", "nearest_atoms": ["Sb1 | 1.03 -1.03 -0.30 | -0.01 0.01 0.01 | 0.00 0.02", "H1 | -1.03 1.03 0.30 | -0.08 0.09 0.13 | 0.00 0.03", "Si1 | -0.27 0.27 1.44 | 0.01 -0.01 0.02 | 0.00 0.16", "Si2 | -2.01 2.01 -0.52 | -0.05 0.05 -0.06 | 0.00 0.22", "Si3 | 2.48 -2.48 1.21 | -0.01 0.01 -0.01 | 0.00 0.01", "Si4 | 2.45 0.52 -1.76 | -0.01 0.00 0.01 | 0.00 0.01", "Si5 | -0.52 -2.45 -1.76 | 0.00 0.01 0.00 | 0.00 0.01", "Si6 | -3.19 0.38 -1.71 | 0.00 0.01 -0.01 | 0.00 0.02", "Si7 | -0.37 3.19 -1.71 | -0.01 0.00 -0.01 | 0.00 0.02", "Si8 | -3.18 3.18 1.12 | -0.01 0.01 -0.03 | 0.00 0.02", "Si9 | -1.83 -1.05 2.54 | 0.03 -0.01 0.01 | 0.00 0.02", "Si10 | 1.05 1.83 2.54 | 0.01 -0.03 0.01 | 0.00 0.02", "Si11 | 2.36 0.38 3.85 | 0.01 0.00 0.01 | 0.00 0.01", "Si12 | -0.38 -2.36 3.85 | 0.00 -0.01 0.01 | 0.00 0.01", "Si13 | -4.51 4.51 -0.30 | -0.01 0.01 0.00 | 0.00 0.02"]}, "curves_in_HSE06": {"columns": "x | Q in u½Å | the cell's energy in eV above its own minimum, of Sb_Si–H_i(+2) | of Sb_Si–H_i(+1). Brackets mark a point that the curve leaves out, as one charge's electrons are changing their state there or before it, and a dash one that wasn't obtained.", "points": ["-6.71 | -5.84 | 2.468 | –", "-4.99 | -4.34 | 1.267 | –", "-3.27 | -2.85 | 0.522 | –", "-1.55 | -1.35 | 0.123 | (0.347)", "0.00 | 0.00 | 0.000 | 0.065", "0.25 | 0.22 | 0.004 | 0.038", "0.50 | 0.43 | 0.015 | 0.017", "0.75 | 0.65 | 0.034 | 0.004", "1.00 | 0.87 | 0.061 | 0.000", "2.42 | 2.11 | 0.391 | 0.155", "3.77 | 3.28 | 1.000 | 0.607", "5.18 | 4.51 | 1.933 | 1.384", "6.78 | 5.90 | 3.272 | 2.562"]}, "repeats": {"HSE06_in_64_sites_at_one_k_point": "A carrier spread over the cell."}, "host_crystal": {"primitive_cell_Å": ["0.0000 2.7221 -2.7221", "-2.7221 -2.7221 0.0000", "0.0000 2.7221 2.7221"], "supercell_matrix": [[-3, -6, -3], [-3, 0, 3], [-3, 0, -3]], "nearest_image_Å": 16.3, "means_over_directions_in_HSE06": {"optical_permittivity": 11.22, "static_permittivity": 11.2}, "masses_of_one_band_and_valley_in_HSE06": {"electron": {"density_of_states": 0.32, "harmonic_mean": 0.26}, "hole": {"density_of_states": 0.57, "harmonic_mean": 0.22}}}, "notes_on_the_results": {"notes_with_values_in_HSE06_unless_they_name_another_method": ["Sb_Si–H_i(+1) is never the lowest charge (a negative U), by at least 0.58 eV: +2 and 0 are equal at 0.05 eV from the valence band's edge.", "In the search for starts this pair at +2 and +1 lay above its separated parts at every Fermi level, so there it isn't bound, and would last only while they can't move."]}, "run_times": ["HSE06 relaxation and search for lower electronic states in our DFT code, 3 runs (217 atoms): 40 to 63 s each on one H200.", "HSE06 in our DFT code: both charges' relaxations, the points of both curves, and the searches for lower electronic states, 2 runs (65 to 217 atoms): 81 to 440 s each on one H200.", "HSE06 relaxation of the perfect supercell, and band edges in the primitive cell, in our DFT code, 2 runs (64 to 216 atoms): 13 to 28 s each on one H200.", "HSE06 electron–phonon couplings with the band edges in our DFT code (217 atoms): 484 s on one H200.", "DD-r²SCAN in our DFT code: both charges' relaxations, the points of both curves, and the searches for lower electronic states (217 atoms): 607 s on one H200.", "DD-r²SCAN relaxation of the perfect supercell, and band edges in the primitive cell, in our DFT code (216 atoms): 21 s on one H200.", "HISS in our DFT code: both charges' relaxations, the points of both curves, and the searches for lower electronic states (217 atoms): 533 s on one H200.", "HISS relaxation of the perfect supercell, and band edges in the primitive cell, in our DFT code (216 atoms): 29 s on one H200.", "r²SCAN in our DFT code: both charges' relaxations, the points of both curves, and the searches for lower electronic states (217 atoms): 1,834 s on 32 vCPUs (AMD EPYC).", "r²SCAN relaxation of the perfect supercell, and band edges in the primitive cell, in our DFT code (216 atoms): 48 s on 32 vCPUs (AMD EPYC)."]}